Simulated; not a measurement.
{"conductor": "PtAl (B20)", "space_group": "P2_13 (198)", "shape": "a free-standing (100) film with both faces ending in Al and Pt that, as cut, lies 0.92 Å above the next layer, of Al and Pt", "atoms_in_the_bare_cut's_repeat": "Al8Pt8", "nominal_thickness_nm_at_r²SCAN's_lattice": 0.98, "series": ["The (100) films of PtAl (B20) with both faces ending in Al and Pt that, as cut, lies 0.92 Å above the next layer, of Al and Pt"], "about": "The ballistic conductance counts the channels that are open along the current, with the atoms at rest. It's the most that this perfect periodic structure could pass, with ideal contacts, and isn't a resistivity: a real line conducts far less once it's longer than a mean free path, and roughness can scatter its surface's states most.", "method": "Plane-wave PAW DFT in VASP, in r²SCAN, PBEsol, RPBE and PBEsol+SOC, at 450 eV, with the datasets Al and Pt, about 15 Å of vacuum and no dipole correction. The structure is r²SCAN's, and in PBEsol and RPBE it's scaled evenly to that method's own bulk volume, without being relaxed again. PBEsol+SOC adds spin–orbit coupling to PBEsol's converged potential, without further self-consistency. The self-consistent run, which gives the work function, has a Gaussian smearing of 0.06 eV, and k-points that span 60 Å or more. In its fixed potential we took the bands and their slopes at 1136 k-points in r²SCAN, on a mesh that is 3 times as fine near the Fermi level. Our own script then continued each level linearly across its cell of that mesh, found the chemical potential at 300 K, and averaged the number of open channels over the electrons' energies. The bulk's values are calculated likewise, along the same direction. The nominal thickness is that of a layer that holds the conductor's atoms at the bulk's mean volume for an atom. The excess energy is at 0 K, over as much of the bulk crystal as its atoms make. 1 fΩ m² is 10⁻¹⁵ Ω m², and one quantum is 77.5 µS.", "structure_found_by": "It's a flat cut through the crystal. It keeps r²SCAN's bulk lattice along its plane, in the shortest repeat. PBEsol relaxed all its atoms, both as cut and from a shaken start with no symmetry. The shaken one ended no lower, to within 6 meV, so r²SCAN then relaxed the other. Longer repeats and other packings weren't searched, so it needn't be the lowest form, and a real film might reconstruct or break up. r²SCAN's relaxation has 0.1 eV of smearing, and k-points that span 40 Å or more. With those it also tried a start with parallel moments and one with mixed signs. No moment of 0.1 μB stayed that lowers the cell by 3 meV, so the final runs start with no spin.", "tests": "Our sums gave free electrons' exact conductance within 1% in one, two and three dimensions, but they can miscount at a node or a small gap, usually upwards, unless the mesh there is very fine. Several metals' bulk conductances are within about 1% of those that a second code, our DFT code, gave by another method, and CoSi's and CuAl2's within 3%. A finer mesh moved most tested bulks' by at most about 1%. In seven films, of Cu, Ru, Mo, NiAl, MoP, CoSi and NbAs, a cutoff of 600 eV, 5 Å more vacuum, denser k-points or a finer mesh for the bands moved r²SCAN's conductance by at most 1.1%, its excess energy by 0.4% and its work function by 0.03 eV (0.7%). ", "lab_check": "The conductance hasn't been checked against measurements. The work functions missed our check, on 24 clean faces of ten elements, in films of 1.5 nm or more, against Derry, Kern and Worth's recommended values (as arXiv:1902.07811 quotes them). On average r²SCAN's were 0.28 eV (5.9%) off, PBEsol's 0.20 eV (4.2%) and RPBE's 0.41 eV (8.7%), mostly too low, where our mark was 5%. Their changes between faces were 38 to 43% off, against a mark of 35%, though about 89% had the right sign.", "results": {"r²SCAN": {"ballistic_conductance_along": {"[010]": {"in_quanta_of_2e2_over_h_per_nm_of_width": 5.17, "per_area_of_the_cross_section_per_fOhm_m2": 0.411, "the_bulk's_per_fOhm_m2": 0.202, "over_the_bulk's": 2.03, "quanta_with_the_chemical_potential_shifted_by_eV": {"-0.2": 4.75, "-0.1": 5.3, "+0.1": 5.04, "+0.2": 5.06}, "conductivity_over_the_bulk's_if_all_states_had_one_lifetime": 1.78}, "[001]": {"in_quanta_of_2e2_over_h_per_nm_of_width": 5.43, "per_area_of_the_cross_section_per_fOhm_m2": 0.432, "the_bulk's_per_fOhm_m2": 0.202, "over_the_bulk's": 2.13, "quanta_with_the_chemical_potential_shifted_by_eV": {"-0.2": 4.49, "-0.1": 5.12, "+0.1": 5.06, "+0.2": 4.26}, "conductivity_over_the_bulk's_if_all_states_had_one_lifetime": 2.05}}, "density_of_states_at_the_chemical_potential_per_eV_and_atom_of_the_conductor": 0.3, "the_bulk's_density_of_states": 0.136, "work_function_eV": 4.53, "excess_energy_eV_per_atom": 0.288, "excess_energy_per_nominal_surface_J_m2": 1.55}, "PBEsol": {"lengths_scaled_by": 0.9981, "ballistic_conductance_along": {"[010]": {"in_quanta_of_2e2_over_h_per_nm_of_width": 5.32, "per_area_of_the_cross_section_per_fOhm_m2": 0.424, "the_bulk's_per_fOhm_m2": 0.209, "over_the_bulk's": 2.03, "quanta_with_the_chemical_potential_shifted_by_eV": {"-0.2": 4.69, "-0.1": 5.36, "+0.1": 5.19, "+0.2": 5.1}, "conductivity_over_the_bulk's_if_all_states_had_one_lifetime": 1.77}, "[001]": {"in_quanta_of_2e2_over_h_per_nm_of_width": 5.51, "per_area_of_the_cross_section_per_fOhm_m2": 0.438, "the_bulk's_per_fOhm_m2": 0.209, "over_the_bulk's": 2.1, "quanta_with_the_chemical_potential_shifted_by_eV": {"-0.2": 4.49, "-0.1": 5.17, "+0.1": 5.01, "+0.2": 4.25}, "conductivity_over_the_bulk's_if_all_states_had_one_lifetime": 1.99}}, "density_of_states_at_the_chemical_potential_per_eV_and_atom_of_the_conductor": 0.33, "the_bulk's_density_of_states": 0.149, "work_function_eV": 4.58, "excess_energy_eV_per_atom": 0.306, "excess_energy_per_nominal_surface_J_m2": 1.66}, "RPBE": {"lengths_scaled_by": 1.0133, "ballistic_conductance_along": {"[010]": {"in_quanta_of_2e2_over_h_per_nm_of_width": 5.4, "per_area_of_the_cross_section_per_fOhm_m2": 0.423, "the_bulk's_per_fOhm_m2": 0.232, "over_the_bulk's": 1.82, "quanta_with_the_chemical_potential_shifted_by_eV": {"-0.2": 4.87, "-0.1": 5.35, "+0.1": 5.22, "+0.2": 5.08}, "conductivity_over_the_bulk's_if_all_states_had_one_lifetime": 1.68}, "[001]": {"in_quanta_of_2e2_over_h_per_nm_of_width": 5.57, "per_area_of_the_cross_section_per_fOhm_m2": 0.436, "the_bulk's_per_fOhm_m2": 0.232, "over_the_bulk's": 1.88, "quanta_with_the_chemical_potential_shifted_by_eV": {"-0.2": 4.71, "-0.1": 5.23, "+0.1": 5.07, "+0.2": 4.29}, "conductivity_over_the_bulk's_if_all_states_had_one_lifetime": 1.91}}, "density_of_states_at_the_chemical_potential_per_eV_and_atom_of_the_conductor": 0.331, "the_bulk's_density_of_states": 0.185, "work_function_eV": 4.39, "excess_energy_eV_per_atom": 0.235, "excess_energy_per_nominal_surface_J_m2": 1.23}, "PBEsol+SOC": {"lengths_scaled_by": 0.9981, "ballistic_conductance_along": {"[010]": {"in_quanta_of_2e2_over_h_per_nm_of_width": 4.74, "per_area_of_the_cross_section_per_fOhm_m2": 0.377, "the_bulk's_per_fOhm_m2": 0.198, "over_the_bulk's": 1.91, "quanta_with_the_chemical_potential_shifted_by_eV": {"-0.2": 4.16, "-0.1": 4.89, "+0.1": 4.65, "+0.2": 4.56}, "conductivity_over_the_bulk's_if_all_states_had_one_lifetime": 1.65}, "[001]": {"in_quanta_of_2e2_over_h_per_nm_of_width": 4.95, "per_area_of_the_cross_section_per_fOhm_m2": 0.394, "the_bulk's_per_fOhm_m2": 0.198, "over_the_bulk's": 1.99, "quanta_with_the_chemical_potential_shifted_by_eV": {"-0.2": 4.09, "-0.1": 4.64, "+0.1": 4.45, "+0.2": 3.75}, "conductivity_over_the_bulk's_if_all_states_had_one_lifetime": 1.82}}, "density_of_states_at_the_chemical_potential_per_eV_and_atom_of_the_conductor": 0.344, "the_bulk's_density_of_states": 0.167}}, "agreement_on_the_conductance_per_area": {"[010]": {"range_across_methods_as_percent_of_their_mean": 11, "it_is": "above the bulk's in every method"}, "[001]": {"range_across_methods_as_percent_of_their_mean": 11, "it_is": "above the bulk's in every method"}}, "inside_the_film": {"about": "In r²SCAN. The shares of the conductance along [010] weigh each state by its projections on the atoms' spheres, which favour d orbitals.", "layers": 8, "spacings_of_the_top_layers_in_the_bulk_and_here_A": [[0.923, 0.723], [1.516, 1.633], [0.923, 0.838]], "percent_of_the_conductance_by_layer_from_the_top": [["AlPt", 14.8], ["AlPt", 14.6], ["AlPt", 9.9], ["AlPt", 10.7], ["AlPt", 10.7], ["AlPt", 9.9], ["AlPt", 14.6], ["AlPt", 14.8]]}, "structure_in_r²SCAN": {"repeat_A": [[4.8774, 0.0, 0.0], [0.0, 4.8774, 0.0]], "currents'_directions": {"[010]": [1.0, 0.0, 0.0], "[001]": [0.0, 1.0, 0.0]}, "atoms_A": [["Pt", 5.661, 5.64, 7.633], ["Al", 6.542, 8.019, 7.6], ["Al", 8.082, 5.665, 8.281], ["Pt", 4.096, 8.106, 8.398], ["Pt", 6.577, 4.112, 9.997], ["Al", 5.616, 6.573, 9.949], ["Al", 4.135, 4.119, 10.811], ["Pt", 8.064, 6.53, 10.811], ["Pt", 5.626, 5.664, 12.389], ["Al", 6.573, 8.074, 12.389], ["Al", 8.055, 5.621, 13.251], ["Pt", 4.138, 8.081, 13.203], ["Pt", 6.535, 4.088, 14.802], ["Al", 5.643, 6.528, 14.919], ["Al", 4.104, 4.174, 15.6], ["Pt", 8.1, 6.554, 15.567]]}, "run_times": ["r²SCAN relaxation of a bulk crystal, in VASP, 2 runs (8 atoms): 48 to 188 s each on 16 vCPUs (AMD EPYC).", "r²SCAN bands of a bulk crystal, in VASP (8 atoms): 1,477 s on 32 vCPUs (AMD EPYC).", "PBEsol relaxation of a bulk crystal, in VASP, 2 runs (8 atoms): 23 to 57 s each on 16 vCPUs (AMD EPYC, Intel Xeon).", "PBEsol bands of a bulk crystal, in VASP (8 atoms): 867 s on 32 vCPUs (Intel Xeon).", "RPBE relaxation of a bulk crystal, in VASP, 2 runs (8 atoms): 16 to 48 s each on 16 vCPUs (Intel Xeon).", "RPBE bands of a bulk crystal, in VASP (8 atoms): 452 s on 32 vCPUs (AMD EPYC).", "PBEsol bands with spin–orbit coupling of a bulk crystal, in VASP (8 atoms): 1,218 s on 32 vCPUs (Intel Xeon).", "PBEsol relaxation of a film, in VASP, 2 runs (16 atoms): 460 to 608 s each on 16 vCPUs (AMD EPYC, Intel Xeon).", "r²SCAN relaxation of a film, in VASP (16 atoms): 686 s on 16 vCPUs (AMD EPYC).", "r²SCAN single point of a film, in VASP, 2 runs (16 atoms): 711 to 1,244 s each on 16 vCPUs (AMD EPYC, Intel Xeon).", "r²SCAN bands of a film, in VASP (16 atoms): 16,056 s on 16 vCPUs (AMD EPYC).", "r²SCAN single point of a bulk crystal, in VASP (8 atoms): 227 s on 16 vCPUs (AMD EPYC).", "PBEsol bands of a film, in VASP (16 atoms): 5,525 s on 16 vCPUs (AMD EPYC).", "PBEsol single point of a bulk crystal, in VASP (8 atoms): 63 s on 16 vCPUs (Intel Xeon).", "RPBE bands of a film, in VASP (16 atoms): 6,276 s on 16 vCPUs (AMD EPYC).", "RPBE single point of a bulk crystal, in VASP (8 atoms): 135 s on 16 vCPUs (Intel Xeon).", "PBEsol bands with spin–orbit coupling of a film, in VASP (16 atoms): 30,003 s on 16 vCPUs (Intel Xeon)."]}